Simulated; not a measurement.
{"formula": "BaAcAlS4", "space_group": "P2_1/m", "property": "Bader charges", "method": {"name": "r²SCAN+rVV10, with Bader's analysis of the density", "program": "our DFT code", "known_error": "In our tests on over 100 crystals, our DFT code's and VASP's mean charges of an element differed by 0.01 e in the median, and by about 0.3 e at most, in perchlorates, where our DFT code's match a calculation with all the electrons."}, "notes": ["A Bader charge is not an oxidation state: in a salt it's usually smaller, and in an alloy it also counts how the atoms share the space.", "Our own script averages the atoms' charges, and gives any maximum of the density on a bond between two like atoms of a non-metal or metalloid to those atoms.", "The values leave out spin–orbit coupling.", "The remaining notes are on the crystal's structure and ground state.", "The gap in r²SCAN+rVV10 is typically 20 to 30% too narrow, by our tests."], "values": {"mean_charges_e": {"Ba": 1.54, "Al": 2.34, "Ac": 2.09, "S": -1.49}, "mean_basin_volumes_Å3": {"Ba": 27.1, "Al": 4.8, "Ac": 24.1, "S": 32.3}}, "structure": {"cell": {"a": 6.742, "b": 6.711, "c": 8.625, "beta": 108.18}, "sites": [["Ba", "2e", 0.2255, 0.25, 0.4302], ["Al", "2e", 0.7184, 0.25, 0.8029], ["Ac", "2e", 0.275, 0.25, 0.948], ["S", "2e", 0.9005, 0.25, 0.0699], ["S", "2e", 0.9161, 0.25, 0.6387], ["S", "4f", 0.5037, 0.0054, 0.246]], "relaxed_in": "r²SCAN+rVV10", "starting_structure": "a calculated one from the Alexandria database"}, "ground_state": {"method": "r²SCAN+rVV10", "program": "our DFT code", "energy_above_hull_meV_per_atom": 0, "magnetic_order": "none"}, "run_times": {"this_property": ["Our DFT code, r²SCAN+rVV10 single point with Bader charges (14 atoms, 96 k-points): 21 s on 16 vCPUs (Intel Xeon)."]}}